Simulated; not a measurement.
{"formula": "Ti2InN0.25C0.75", "space_group": "P6_3/mmc", "property": "random alloy", "of": {"alloy": "Ti2InN1-xCx", "x": 0.75}, "method": {"name": "r²SCAN on a special quasirandom cell of 64 atoms, at 0 K and without the entropy of mixing", "program": "The DFT code, and icet 4.0 for the arrangement", "known_error": "We have no test on such alloys, and in our tests on eight alloys of two metals, the mixing energy missed the measured or fitted one by 17 meV per atom on average, and by 48 in Cu–Au."}, "notes": ["Neither end member was found to have moments, and the cell was calculated without spin.", "The cell holds only 4 N atoms, so it is a rough stand-in for a random alloy.", "The distances are means over each shared site's 6 nearest atoms.", "Our list of phases has no other structure of this formula, so none was compared."], "structure": {"cell": {"a": 3.122, "c": 14.054}, "sites": [["Ti", "4f", "1/3", "2/3", 0.5785], ["In", "2c", "1/3", "2/3", 0.25], [{"N": 0.25, "C": 0.75}, "2a", 0, 0, 0]], "relaxed_in": "r²SCAN", "starting_structure": "one between the relaxed Ti2InN and Ti2InC, both begun in the structure of Ti2InN, which is a calculated one from the Materials Project"}, "values": {"mixing_energy_meV_per_atom": -13.1, "interaction_parameter_eV_per_shared_site": -0.281, "formation_energy_eV_per_atom": -0.911, "density_g_per_cm3": 6.25, "volume_Å3_per_atom": 14.83, "volume_above_vegards_law_percent": 0.0, "mean_nearest_neighbour_distances_Å": {"Ti–N": 2.1, "Ti–C": 2.12}}, "ground_state": {"method": "r²SCAN", "program": "dft", "energy_above_hull_meV_per_atom": 0}, "notes_on_the_results": {"notes": ["The mixing energy takes the end members on the cell's own k-points, and would be −13.3 meV per atom with them on their usual meshes. In our tests on small cells of metals, the k-points left errors of up to 4 meV per atom in the mixing energy.", "The structure is the supercell's average, in Ti2InN's symmetry, and the atoms lie up to 0.02 Å from its sites. A learned potential took the relaxation's first steps, and DFT finished it.", "The formation energy is relative to ω-Ti (lower in r²SCAN than its usual form), tetragonal In, graphite and N₂ molecules."]}, "run_times": {"this_property": ["r²SCAN single point, 16 runs: from 5 s (8 atoms, 432 k-points, light settings) to 16 s (16 atoms, 216 k-points, spin-polarised, light settings) on 4 vCPUs, summing to 2.6 min.", "r²SCAN single point, 3 runs: from 21 s (8 atoms, 864 k-points) to 3.6 min (64 atoms, 108 k-points) on 16 vCPUs (AMD EPYC), summing to 4.3 min.", "r²SCAN relaxation, 3 runs (8 atoms): from 14 s (432 k-points, 5 steps) to 53 s (1,024 k-points, 5 steps) on 4 vCPUs, summing to 93 s.", "r²SCAN relaxation (64 atoms, 60 k-points, 4 steps): 3.3 min on 16 vCPUs (AMD EPYC).", "r²SCAN single point with band energies, 2 runs (8 atoms, 507 k-points, bands at 164 k-points): 13 to 18 s each on 4 vCPUs.", "The learned potential PET-MAD, first guess at the structure, which DFT may not use (8 atoms): 13 s on 4 vCPUs (AMD EPYC).", "The learned potential PET-MAD, relaxations of the shaken end members, with the choice of their supercell (64 atoms): 34 s on 4 vCPUs (AMD EPYC).", "icet and the learned potential PET-MAD, search for a special quasirandom structure, and its relaxation to start DFT from (64 atoms): 29 s on 4 vCPUs (AMD EPYC).", "Together these used 2.4 vCPU-hours.", "Its runs, timed or not, include those on its pure end members."]}}